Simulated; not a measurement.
{"formula": "YAgIn", "space_group": "P-6m2", "property": "relaxed structure and formation energy", "method": {"name": "r²SCAN", "program": "dft", "known_error": "On alloys and other crystals with few anions or none in our tests, it missed measured formation enthalpies by 0.05 eV per atom and volumes by 1.5% on average. Its competing phases and elements may have used any of our builds. Put on one zero, their energies agreed within 0.13 meV per atom in nine of ten, but about one magnetic run in fifty ended in another state."}, "notes": ["A learned potential took the relaxation's first steps, and DFT finished it. No distortion of lower symmetry was looked for, except any that an order of spins or orbitals brings, so the crystal may be unstable against one.", "The hull is built from a list of measured and predicted phases of these elements, in the same method. Most of those were relaxed by a learned potential and then loosely by DFT, which in a few left the potential's cell as it was.", "In our tests the cohesive energies of 22 transition metals missed by 0.4 eV per atom on average, and a compound carries its elements' errors in proportion.", "The states at the Fermi level are averaged over about 0.1 eV.", "The formation energy is relative to hcp Y (ferromagnetic in r²SCAN, unlike the real metal; the moments lower that metal by about 40 meV per Y atom), fcc Ag and tetragonal In."], "structure": {"cell": {"a": 4.799, "c": 3.545}, "sites": [["Y", "1a", 0, 0, 0], ["Ag", "1d", "1/3", "2/3", 0.5], ["In", "1f", "2/3", "1/3", 0.5]], "relaxed_in": "r²SCAN", "before_relaxation": {"source": "a calculated one from the Alexandria database", "space_group": "P-6m2", "cell": {"a": 4.886, "c": 3.445}, "sites": [["Y", "1a", 0, 0, 0], ["Ag", "1d", "1/3", "2/3", 0.5], ["In", "1f", "2/3", "1/3", 0.5]]}}, "values": {"formation_energy_eV_per_atom": -0.5, "energy_above_hull_meV_per_atom": 12, "cohesive_energy_eV_per_atom": 3.63, "band_gap_eV": 0.0, "states_at_fermi_level_per_eV_per_atom": 0.64, "unenhanced_sommerfeld_coefficient_mJ_per_K2_per_mol_of_atoms": 1.51, "density_g_per_cm3": 7.32, "volume_Å3_per_atom": 23.57, "magnetic_order": "none", "dimensions_of_bonding": 3, "is_polar": false, "nearest_neighbours_Å": {"Ag–In": 2.77, "Y–Ag": 3.29}, "neighbours": {"Y": "6 Ag at 3.29 Å, 6 In at 3.29 Å and 2 Y at 3.54 Å", "Ag": "3 In at 2.77 Å, 6 Y at 3.29 Å and 2 Ag at 3.54 Å", "In": "3 Ag at 2.77 Å, 6 Y at 3.29 Å and 2 In at 3.54 Å"}, "lowest_mixture_of_other_formulas": [{"formula": "Y2AgIn3", "space_group": "P3m1", "share_of_atoms": 0.667, "formation_energy_eV_per_atom": -0.57, "structure_is_by_analogy": true}, {"formula": "YAg2", "space_group": "I4/mmm", "share_of_atoms": 0.333, "formation_energy_eV_per_atom": -0.315, "structure_is_from": "the Materials Project"}], "energy_above_that_mixture_meV_per_atom": -15}, "notes_on_the_results": {"notes": ["The crystal lies 12 meV per atom above another structure of this formula, one built by analogy with a form of YAuIn, in space group P-62m. That structure has a formation energy of −0.513 eV per atom and 23.2 Å³ per atom, and is listed with 9 atoms in its primitive cell. On its own mesh of k-points, that structure's gap is zero in r²SCAN.", "No lower state came from starting with parallel or opposed spins."]}, "run_times": {"relaxation_and_ground_state": ["The learned potential PET-MAD, first guess at the structure, which DFT may not use (3 atoms): 13 s on 4 vCPUs (AMD EPYC).", "r²SCAN single point, 9 runs: from 7 s (3 atoms, 640 k-points, light settings) to 59 s (6 atoms, 320 k-points, spin-polarised, light settings) on 4 vCPUs (Intel Xeon), summing to 3.3 min.", "r²SCAN relaxation (3 atoms, 704 k-points, 4 steps): 11 s on 4 vCPUs (Intel Xeon).", "r²SCAN relaxation (3 atoms, 3,724 k-points, 5 steps): 7 s on 16 vCPUs (AMD EPYC).", "r²SCAN single point with band energies (3 atoms, 704 k-points, bands at 258 k-points): 19 s on 4 vCPUs (Intel Xeon).", "Together these used 18 vCPU-minutes."]}}